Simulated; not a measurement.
{"formula": "CsAgPuS3", "space_group": "Cmcm", "property": "effective masses", "method": {"name": "r²SCAN+rVV10 without spin–orbit coupling or phonons, as the bare bands' conductivity masses, averaged over each edge's carriers at 300 K", "program": "The DFT code and BoltzTraP2 26.3.1", "known_error": "We have no test on magnets or on bands as narrow as its electrons', whose masses depend strongly on the functional, and whose real carriers often hop as small polarons."}, "notes": ["A carrier's mass is the harmonic mean over directions.", "The distance to the next band is the least at one k-point, among the states within 0.1 eV of the edge.", "A density-of-states mass is that of one band with both spins which would hold as many carriers.", "The moments are held in their order, which a real crystal may have lost at 300 K. Another order, even of nearly the same energy, can halve or double a heavy mass.", "Values are capped at 50 mₑ. A heavier mass is only rough, and the interpolation's noise can make it far too light.", "In reality an actinide's 5f bands are much changed by spin–orbit coupling and by correlation, which are left out, so the figures for any edge that is made of them are only a rough guide.", "Coordinates of k are in the reciprocal axes of the conventional cell.", "The remaining notes are on the crystal's structure and ground state.", "A partly filled 5f shell has several states in r²SCAN, and a calculation can end in one that is up to 0.1 eV per atom above the lowest, with another gap and another ranking of the magnetic orders.", "r²SCAN puts the filled 5f levels of plutonium too high and the empty ones too low, so the real gap may be much wider than r²SCAN's.", "r²SCAN+rVV10 can choose the wrong magnetic order, or give one to a crystal that really has none."], "caution": "Some of these results are doubtful; see the notes after them.", "structure": {"cell": {"a": 4.115, "b": 15.036, "c": 10.478}, "sites": [["Cs", "4c", 0, 0.2589, 0.25], ["Ag", "4c", 0, 0.5454, 0.25], ["Pu", "4a", 0, 0, 0], ["S", "4c", 0, 0.9459, 0.25], ["S", "8f", 0, 0.384, 0.5373]], "relaxed_in": "r²SCAN+rVV10", "starting_structure": "a calculated one from the Alexandria database"}, "values": {"electron_mass_mₑ": 7.6, "electron_masses_by_direction_mₑ": {"along a": 3.5, "along c": 9.2, "along b": "over 50"}, "electron_density_of_states_mass_mₑ": 6.5, "effective_density_of_conduction_states_at_300_K_per_cm3": 4.2e+20, "conduction_bottom_at": "zone-boundary point k = (0.5, 0.5, 0)", "distance_to_the_next_conduction_band_of_its_spin_eV": 0.0, "distance_to_the_conduction_bottom_of_the_other_spin_eV": 1.32, "hole_mass_mₑ": 1.8, "hole_masses_by_direction_mₑ": {"along c": 0.72, "along a": 3.7, "along b": 22}, "hole_density_of_states_mass_mₑ": 1.9, "effective_density_of_valence_states_at_300_K_per_cm3": 6.5e+19, "valence_top_at": "Γ", "distance_to_the_next_valence_band_of_its_spin_eV": 0.21, "distance_to_the_valence_top_of_the_other_spin_eV": 0.45}, "ground_state": {"method": "r²SCAN+rVV10", "program": "dft", "energy_above_hull_meV_per_atom": 0, "magnetic_order": "ferromagnetic", "kind_of_order_is_decided_in_this_method": false}, "notes_on_the_results": {"notes": ["Electrons, whose edge lies at the zone-boundary point k = (0.5, 0.5, 0): 3.53 mₑ along a, 9.15 along c and 240 along b, with a harmonic mean of 7.56. Their density-of-states mass, that of one band with both spins which would hold as many carriers as all their valleys do, is 6.51 mₑ. At the edge's own wavevector, the next band of its spin lies 0.07 eV higher. Among the states within 0.1 eV of the edge, that vertical distance falls to zero. The other spin's edge lies about 1.32 eV higher.", "HSE06 puts the conduction bottom near k = (0.33, 0, 0), so the electrons' masses may differ from these.", "HSE06 puts the valence top at zone-boundary point k = (0, 1, 0), so the holes' masses may differ from these.", "The gap of these bands, 0.31 eV, is well under HSE06's, 1.34, so their edges may be other states than the real ones, or have other shapes.", "The remaining notes are on the crystal's structure and ground state.", "The ground state's moments on plutonium are the spins alone, without the orbital moments that spin–orbit coupling brings. The real moments on plutonium, and their order, may be quite different, or they may vanish.", "The magnetic order is undecided, since the lowest states are too close to rank with confidence."]}, "run_times": {"this_property": ["r²SCAN+rVV10 single point with band energies, 6 runs (12 atoms, 120 k-points, spin-polarised): from 36 s (bands at 42 k-points) to 3.0 min (bands at 320 k-points) on 16 vCPUs, summing to 8.7 min.", "BoltzTraP2, band interpolation and Boltzmann transport (12 atoms, 11 bands, 490 irreducible k-points): 8 s on 4 vCPUs (AMD EPYC).", "Together these used 2.3 vCPU-hours."]}}